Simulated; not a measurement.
{"reaction": "[Mn(CH₂N₅)(H₂O)₅]⁺ + CH₂N₅⁻ ⇌ [Mn(CH₂N₅)₂(H₂O)₄] + H₂O", "what": "Binding of CH₂N₅⁻, to give Mn(II) with 2 × 5-aminotetrazolate, at a net charge of 0", "ligand": {"name": "5-aminotetrazolate", "as_a_neutral_molecule": "CH₃N₅", "SMILES_without_its_movable_protons,_and_with_its_donors_numbered": "Nc1[n-:1][n:2][n:3][n:4]1"}, "about": "An equilibrium in water at 25 °C and infinite dilution, of the sort that decides what wet etches, cleans and polishes dissolve and keep in solution. A complex here has one central atom, and is given in its lowest form found, with whatever number of bound waters that has. Ions and ligands are crossed to fill series, so many of these species would really precipitate, polymerise or react further, or form too slowly to be seen, and none of that is considered.", "series": ["Binding of CH₂N₅⁻, to give M(II) with 2 × 5-aminotetrazolate, at a net charge of 0", "Binding of L, with a charge of −1, to give Mn(II) with 2 × L, at a net charge of 0", "Binding of CH₂N₅⁻, to give Mn(II) with n × 5-aminotetrazolate, at a net charge of +2 − n"], "method": {"solvent": "There are two models of the water, both inside a continuum. The fuller one gives each solute 12 explicit outer waters, beyond any that are bound to its centre. The other has no outer waters. The continuum has no hydrogen bonds, and hydrates small or highly charged ions too weakly, so without outer waters a reaction that neutralises charge is often too favourable by many powers of ten.", "structures": "The learned potential OrbMol-v2, with a cheap continuum and corrections from DFT, searched the number of bound waters, the donors, the protons' places, the shape and the conformation. The lowest forms were then relaxed in B3LYP-D4 by PySCF, in C-PCM water with SMD's radii, with def2-SVP on H to F, def2-TZVP on heavier atoms (less the main groups' f functions), and diffuse functions on N, chalcogens and halogens. They were ranked by their free energy in ωB97M-V, the main method, less 8 kJ/mol for each bound water, which is our estimate of its gain from outer waters. The lowest was given outer waters, as were any close second and any likely form with one or two more bound waters, which may last only among outer ones. The lowest of those was then taken, by that method and the potential's vibrations, or by DFT's own where those were in doubt. It's used in every method. The model with no outer waters uses the form from which that cluster was begun, which needn't be its own lowest. Except under its clusters, a species is described below as it is with no outer waters.", "outer_waters": "The learned potential searched about 250 arrangements of the outer waters on that form, and B3LYP-D4 relaxed the whole of the likeliest cluster in which the solute keeps its protons and ligands. Its vibrations are from one-sided differences of DFT's forces, less the potential's estimate of their anharmonic error. A solute X has the chemical potential of X(H₂O)₁₂, less that of (H₂O)₁₂ at a twelfth of the liquid's concentration. One minimum so stands for the liquid's many arrangements. Bound waters may come off as it relaxes, which leaves more than 12 outer ones, and those further ones are subtracted at water's own chemical potential. The solute's conformation isn't searched again among the waters, so it may keep an inner hydrogen bond that they would really open. A free ligand, or an ion with only water's ligands, usually has the mean of two or three independent searches. Any CCSD(T) value with outer waters is ωB97M-V's, plus what CCSD(T) changes in the reaction without them, in which each proton is for this counted as H₃O⁺ less H₂O. There is none if a species has another form among the waters.", "free_energies": "All methods share the terms for nuclear motion: a rigid rotor with B3LYP-D4's unscaled harmonic vibrations, from differences of its forces, with Grimme's free-rotor entropy for modes under about 100 cm⁻¹. Small imaginary wavenumbers, which waters' nearly free turns often give, count as real. The terms include the spin's multiplicity and the symmetry number, which for a complex and its clusters is that of its donors on the nearest ideal polyhedron, halved if it's chiral and its ligand isn't. A linear complex has the whole molecule's, if that is larger. Other forms, conformers and orbital degeneracy aren't counted. Solutes are at 1 mol/L, and water is the pure liquid.", "energies": "Final energies are single points by PySCF, in the def2-TZVPD basis with density fitting, in SMD's continuum of water at 25 °C, with SMD18's radii for Br and I and at least 2 Å for each metal. Elements past Kr have def2's scalar-relativistic core potentials, and there is no other relativity, no spin–orbit coupling and no counterpoise correction. The second continuum is C-PCM, with 1.2 times the van der Waals radii (1.32 Å for H, and at least 2.4 Å for metals) and no surface tensions. The values in a vacuum are on the same structures. There most ions with two or more negative charges don't bind their last electrons, which only the basis holds in. Open shells are unrestricted. Several fillings of the centre's open shell were tried where its levels lie close.", "water": "With outer waters, a water molecule's chemical potential is the step from (H₂O)₁₂ to (H₂O)₁₃, by the means of about 16 searches of each. Without them, it's that of one molecule in the continuum, at 55.34 mol/L.", "properties": "Charges, spins and Wiberg's bond orders are of ωB97M-V's orbitals in SMD, in intrinsic atomic orbitals that are built on the free atoms' Hartree–Fock orbitals. The frontier levels are that calculation's too, where the lowest empty one is often a diffuse state, and the dipole is about the centre of mass.", "tests": "Of 464 species that were searched again with twice the starts, 13 came out over 14 kJ/mol lower with outer waters, which is 2.5 powers of ten in a constant, and 13 as much higher. The largest fall was 25 kJ/mol. Of 925 searches of outer waters on ions that had several, 1 ended over 25 kJ/mol above their middle one, or the lower of two. Such a stray is left out, but wouldn't be noticed in a complex with a ligand, which nearly always has only one. In 189 reactions with no outer waters, ωB97M-V/def2-QZVPPD was 2.9 kJ/mol from the main method on average (4.2% of their free energies' mean size). In 189 reactions with no outer waters, ωB97M-V by Psi4 was 0.9 kJ/mol from the main method on average (1.3% of their free energies' mean size).", "runs": "The runs below include those on rival forms, whose warnings needn't apply to the forms that are used."}, "free_energy's_parts_kJ_per_mol": {"ωB97M-V energy in a vacuum": -466.0, "ωB97M-V SMD solvation": 411.8, "B3LYP-D4 nuclear motion, with spin and symmetry": 33.9, "total with no outer waters": -20.3, "ωB97M-V change to the model with outer waters": 7.7, "total with 12 outer waters": -12.6}, "species": [{"species": "[Mn(CH₂N₅)(H₂O)₅]⁺", "spin": "sextet", "spins_tried": ["sextet"], "ωB97M-V_⟨S²⟩": 8.752, "coordination_number": 6, "shape": "octahedral", "opposite_each_other": ["H₂O and H₂O", "H₂O and H₂O", "H₂O and ring N (like atom 2) of CH₂N₅"], "bonds_to_the_centre": [{"donor": "ring N (like atom 2) of CH₂N₅", "B3LYP-D4_lengths_Å": [2.192], "ωB97M-V_bond_orders": [0.2]}, {"donor": "H₂O", "B3LYP-D4_lengths_Å": [2.195, 2.228, 2.229, 2.255, 2.257], "ωB97M-V_bond_orders": [0.16, 0.14, 0.15, 0.14, 0.14]}], "ωB97M-V_charges_e": {"Mn": 1.46, "CH₂N₅": -0.78, "H₂O, on average": 0.06}, "ωB97M-V_spin_on_the_centre": 4.8, "most_positive_proton": {"on": "O", "ωB97M-V_charge_e": 0.436, "B3LYP-D4_bond_length_Å": 0.971}, "ωB97M-V_levels_eV": {"highest filled": -8.716, "lowest empty": 0.47}, "ωB97M-V_dipole_D": 14.75, "ωB97M-V_SMD_solvation_energy_kJ_per_mol": -360.8, "B3LYP-D4_zero_point_energy_kJ_per_mol": 456.3, "symmetry_number": 4, "searched": {"relaxations by the learned potential": 660, "constitutions ranked by DFT": 93, "forms that DFT began to relax": 14}, "other_forms": [{"form": "[Mn(CH₂N₅)(H₂O)₅]⁺", "spin": "sextet", "shape": "octahedral", "donors": {"ring N (like atom 1) of CH₂N₅": 1, "H₂O": 5}}, {"form": "[Mn(CH₂N₅)(H₂O)₄]⁺", "spin": "sextet", "shape": "trigonal bipyramidal", "donors": {"ring N (like atom 1) of CH₂N₅": 1, "H₂O": 4}}], "forms_compared_with_outer_waters": {"about": "Each is from its own search, and as DFT left it. Their free energies are by ωB97M-V and the learned potential's vibrations, and are unsure by about 10 kJ/mol. ", "forms": [{"form": "[Mn(CH₂N₅)(H₂O)₅]⁺", "spin": "sextet", "shape": "octahedral", "donors": {"ring N (like atom 2) of CH₂N₅": 1, "H₂O": 5}, "free_energy_kJ_per_mol": 0}, {"form": "[Mn(CH₂N₅)(H₂O)₅]⁺", "spin": "sextet", "shape": "octahedral", "donors": {"ring N (like atom 1) of CH₂N₅": 1, "H₂O": 5}, "free_energy_kJ_per_mol": 11}]}, "its_clusters_with_outer_waters": [{"hydrogen_bonds_given_to_the_outer_waters": 9, "hydrogen_bonds_taken_from_them": 7, "ωB97M-V_charge_on_them_e": 0.22, "B3LYP-D4_bonds_to_the_centre_Å": {"ring N (like atom 2) of CH₂N₅": [2.265], "H₂O": [2.192, 2.202, 2.234, 2.255, 2.268]}, "ωB97M-V_chemical_potential_less_that_with_no_outer_waters_kJ_per_mol": -19.8}]}, {"species": "CH₂N₅⁻", "spin": "singlet", "most_positive_proton": {"on": "N", "ωB97M-V_charge_e": 0.323, "B3LYP-D4_bond_length_Å": 1.018}, "ωB97M-V_most_negative_donor's_charge_e": -0.46, "ωB97M-V_levels_eV": {"highest filled": -8.246, "lowest empty": 1.527}, "ωB97M-V_dipole_D": 6.86, "ωB97M-V_SMD_solvation_energy_kJ_per_mol": -283.6, "B3LYP-D4_zero_point_energy_kJ_per_mol": 131.9, "symmetry_number": 1, "searched": {"relaxations by the learned potential": 176, "constitutions ranked by DFT": 1, "forms that DFT began to relax": 3}, "its_clusters_with_outer_waters": [{"hydrogen_bonds_given_to_the_outer_waters": 1, "hydrogen_bonds_taken_from_them": 5, "ωB97M-V_charge_on_them_e": -0.41, "ωB97M-V_chemical_potential_less_that_with_no_outer_waters_kJ_per_mol": 4.0}, {"hydrogen_bonds_given_to_the_outer_waters": 1, "hydrogen_bonds_taken_from_them": 6, "ωB97M-V_charge_on_them_e": -0.39, "ωB97M-V_chemical_potential_less_that_with_no_outer_waters_kJ_per_mol": 0.6}, {"hydrogen_bonds_given_to_the_outer_waters": 2, "hydrogen_bonds_taken_from_them": 6, "ωB97M-V_charge_on_them_e": -0.38, "ωB97M-V_chemical_potential_less_that_with_no_outer_waters_kJ_per_mol": 3.7}]}, {"species": "[Mn(CH₂N₅)₂(H₂O)₄]", "spin": "sextet", "spins_tried": ["sextet"], "ωB97M-V_⟨S²⟩": 8.752, "coordination_number": 6, "shape": "octahedral", "opposite_each_other": ["H₂O and H₂O", "H₂O and ring N (like atom 1) of CH₂N₅", "H₂O and ring N (like atom 1) of CH₂N₅"], "bonds_to_the_centre": [{"donor": "ring N (like atom 1) of CH₂N₅", "B3LYP-D4_lengths_Å": [2.194, 2.204], "ωB97M-V_bond_orders": [0.21, 0.2]}, {"donor": "H₂O", "B3LYP-D4_lengths_Å": [2.239, 2.26, 2.261, 2.294], "ωB97M-V_bond_orders": [0.14, 0.14, 0.14, 0.13]}], "ωB97M-V_charges_e": {"Mn": 1.43, "CH₂N₅, on average": -0.78, "H₂O, on average": 0.03}, "ωB97M-V_spin_on_the_centre": 4.79, "most_positive_proton": {"on": "O", "ωB97M-V_charge_e": 0.432, "B3LYP-D4_bond_length_Å": 0.971}, "ωB97M-V_levels_eV": {"highest filled": -8.709, "lowest empty": 0.643}, "ωB97M-V_dipole_D": 14.43, "ωB97M-V_SMD_solvation_energy_kJ_per_mol": -201.8, "B3LYP-D4_zero_point_energy_kJ_per_mol": 535.9, "symmetry_number": 2, "searched": {"relaxations by the learned potential": 308, "constitutions ranked by DFT": 32, "forms that DFT began to relax": 9}, "other_forms": [{"form": "[Mn(CH₂N₅)₂(H₂O)₄]", "spin": "sextet", "shape": "octahedral", "donors": {"ring N (like atom 2) of CH₂N₅": 1, "ring N (like atom 1) of CH₂N₅": 1, "H₂O": 4}}, {"form": "[Mn(CH₂N₅)₂(H₂O)₃]", "spin": "sextet", "shape": "trigonal bipyramidal", "donors": {"ring N (like atom 2) of CH₂N₅": 1, "ring N (like atom 1) of CH₂N₅": 1, "H₂O": 3}}], "B3LYP-D4_harmonic_wavenumbers_cm⁻¹": "17 32 35 50 62 65 80 87 99 112 120 123 145 154 171 176 187 201 242 257 260 265 282 294 303 309 323 332 333 404 441 448 465 472 487 540 551 705 719 728 735 744 757 774 802 823 855 1048 1056 1094 1118 1126 1142 1154 1162 1188 1195 1306 1328 1470 1479 1543 1548 1572 1579 1582 1596 1601 1620 3336 3384 3496 3499 3560 3588 3667 3755 3802 3805 3805 3832", "B3LYP-D4_atoms_Å": "Mn 0.000 0.000 0.000; N 2.833 -2.312 -0.810; C 2.529 -1.298 -1.683; N 1.529 -0.417 -1.517; N 1.539 0.343 -2.637; N 2.489 -0.060 -3.420; N 3.142 -1.094 -2.858; H 3.777 -2.681 -0.893; H 2.545 -2.165 0.153; N -0.462 -2.949 2.102; C 0.602 -2.106 2.420; N 0.771 -0.900 1.858; N 1.905 -0.413 2.397; N 2.398 -1.292 3.219; N 1.601 -2.375 3.265; H -1.364 -2.556 2.380; H -0.357 -3.871 2.527; O -0.819 1.277 -1.675; O 1.202 1.770 0.828; O -0.943 -1.994 -0.497; O -1.890 0.586 1.046; H -0.965 2.216 -1.479; H -0.060 1.243 -2.309; H 1.779 1.311 1.480; H 1.804 2.185 0.191; H -0.504 -2.439 -1.239; H -0.798 -2.580 0.290; H -2.394 1.331 0.680; H -1.805 0.775 1.995", "forms_compared_with_outer_waters": {"about": "Each is from its own search, and as DFT left it. Their free energies are by ωB97M-V and the learned potential's vibrations, and are unsure by about 10 kJ/mol. ", "forms": [{"form": "[Mn(CH₂N₅)₂(H₂O)₄]", "spin": "sextet", "shape": "octahedral", "donors": {"ring N (like atom 1) of CH₂N₅": 2, "H₂O": 4}, "free_energy_kJ_per_mol": 0}, {"form": "[Mn(CH₂N₅)₂(H₂O)₄]", "spin": "sextet", "shape": "octahedral", "donors": {"ring N (like atom 2) of CH₂N₅": 1, "ring N (like atom 1) of CH₂N₅": 1, "H₂O": 4}, "free_energy_kJ_per_mol": 11}]}, "its_clusters_with_outer_waters": [{"hydrogen_bonds_given_to_the_outer_waters": 6, "hydrogen_bonds_taken_from_them": 7, "ωB97M-V_charge_on_them_e": -0.01, "B3LYP-D4_bonds_to_the_centre_Å": {"ring N (like atom 1) of CH₂N₅": [2.201, 2.215], "H₂O": [2.219, 2.27, 2.299, 2.306]}, "ωB97M-V_chemical_potential_less_that_with_no_outer_waters_kJ_per_mol": -18.4}], "the_first_cluster's_B3LYP-D4_atoms_Å": "Mn 0.000 0.000 0.000; N 3.017 -2.134 -0.683; C 2.809 -1.010 -1.459; N 1.763 -0.179 -1.328; N 1.900 0.715 -2.330; N 2.962 0.422 -3.016; N 3.568 -0.657 -2.504; H 3.958 -2.513 -0.779; H 2.767 -2.007 0.301; N -1.605 -2.452 1.970; C -0.262 -2.298 2.233; N 0.492 -1.331 1.683; N 1.740 -1.564 2.120; N 1.732 -2.618 2.880; N 0.491 -3.113 2.984; H -2.110 -1.568 1.879; H -2.075 -3.117 2.579; O -0.729 1.409 -1.664; O 0.732 1.757 1.140; O -1.028 -1.869 -0.876; O -2.073 0.335 0.863; H -0.952 2.340 -1.408; H 0.048 1.467 -2.256; H -0.049 2.292 1.414; H 1.279 2.333 0.550; H -0.369 -2.524 -1.233; H -1.446 -2.330 -0.121; H -2.691 0.278 0.107; H -2.110 1.272 1.184; O 4.190 -3.537 3.748; H 4.239 -4.484 3.549; H 3.273 -3.259 3.468; O -1.386 3.948 -0.921; H -2.053 4.402 -1.458; H -0.593 4.548 -0.895; O -3.066 -0.143 -1.845; H -2.536 -0.947 -1.673; H -2.364 0.523 -1.997; O 2.308 3.082 -0.667; H 2.035 2.522 -1.420; H 3.194 2.709 -0.411; O 5.869 -1.966 2.260; H 6.028 -2.401 1.409; H 5.295 -2.595 2.768; O -2.679 4.478 3.641; H -2.179 5.304 3.743; H -3.598 4.765 3.522; O 4.040 0.106 1.977; H 4.738 -0.586 2.053; H 3.198 -0.409 1.983; O 0.888 5.396 -0.688; H 1.127 5.944 -1.450; H 1.523 4.639 -0.700; O 0.823 -3.681 -1.638; H 1.662 -3.260 -1.326; H 0.937 -3.796 -2.593; O -1.717 2.913 1.583; H -1.734 3.422 0.740; H -2.074 3.498 2.291; O 4.616 1.826 -0.020; H 4.851 1.300 -0.800; H 4.383 1.159 0.680; O 3.850 1.902 -5.214; H 3.516 1.386 -4.435; H 3.168 2.570 -5.377"}], "run_times": ["a search by a learned potential (OrbMol-v2, with a cheap continuum), with single points by B3LYP-D4 in C-PCM water in PySCF (27 atoms): 650 s on 16 vCPUs (AMD EPYC).", "relaxation of the likeliest forms by B3LYP-D4 in C-PCM water, in PySCF, 4 runs (24 to 29 atoms): 280 to 1,477 s each on 16 vCPUs (AMD EPYC).", "a search by a learned potential (OrbMol-v2, with a cheap continuum), with single points and forces by B3LYP-D4 in C-PCM water in PySCF, 3 runs (27 to 29 atoms): 781 to 1,223 s each on 16 vCPUs (AMD EPYC, Intel Xeon).", "a search by a learned potential (OrbMol-v2, with a cheap continuum), with single points by B3LYP-D4 in C-PCM water in PySCF, 2 runs (3 to 8 atoms): 18 to 96 s each on 8 vCPUs (AMD EPYC).", "relaxation of the likeliest forms by B3LYP-D4 in C-PCM water, in PySCF, 2 runs (3 to 8 atoms): 17 to 67 s each on 4 vCPUs (AMD EPYC).", "vibrations by B3LYP-D4 in C-PCM water, in PySCF, 2 runs (3 to 8 atoms): 5 to 66 s each on 4 vCPUs (AMD EPYC).", "def2-TZVPD single points in PySCF, in four functionals in SMD water, and in ωB97M-V also in C-PCM and a vacuum, 6 runs (3 to 24 atoms): 11 to 1,232 s each on 4 vCPUs (AMD EPYC, Intel Xeon).", "def2-TZVPD single points in PySCF, in four functionals in SMD water, and in ωB97M-V also in C-PCM and a vacuum, 5 runs (26 to 29 atoms): 801 to 1,538 s each on 8 vCPUs (AMD EPYC, Intel Xeon).", "vibrations by B3LYP-D4 in C-PCM water, in PySCF, 3 runs (21 to 24 atoms): 527 to 1,094 s each on 16 vCPUs (AMD EPYC).", "a search of outer waters by a learned potential (OrbMol-v2, with a cheap continuum), 7 runs (44 to 65 atoms): 704 to 1,975 s each on 32 vCPUs (AMD EPYC, Intel Xeon).", "relaxation with outer waters by B3LYP-D4 in C-PCM water, in PySCF, 4 runs (60 to 65 atoms): 1,149 to 3,034 s each on 32 vCPUs (AMD EPYC, Intel Xeon).", "def2-TZVPD single points in PySCF, in three functionals in SMD water, 2 runs (60 atoms): 1,286 to 1,551 s each on 32 vCPUs (AMD EPYC).", "vibrations with outer waters by B3LYP-D4 in C-PCM water, in PySCF, 15 runs (44 to 65 atoms): 1,327 to 4,280 s each on 32 vCPUs (AMD EPYC, Intel Xeon).", "relaxation with outer waters by B3LYP-D4 in C-PCM water, in PySCF, 3 runs (44 atoms): 413 to 615 s each on 16 vCPUs (AMD EPYC, Intel Xeon).", "def2-TZVPD single points in PySCF, in three functionals in SMD water, 3 runs (44 atoms): 691 to 751 s each on 16 vCPUs (Intel Xeon).", "vibrations by B3LYP-D4 in C-PCM water, in PySCF, 3 runs (26 to 29 atoms): 1,330 to 1,488 s each on 32 vCPUs (AMD EPYC).", "def2-TZVPD single points in PySCF, in three functionals in SMD water, 2 runs (65 atoms): 1,556 to 1,564 s each on 60 vCPUs (AMD EPYC, Intel Xeon)."]}